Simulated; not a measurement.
{"formula": "RbSc(SeO3)2", "space_group": "P6_3mc", "property": "relaxed structure and ground state", "method": {"name": "optB86b-vdW", "program": "VASP 6.6.1", "in_general": "The crystal is relaxed with density functional theory in VASP, a plane-wave PAW code, using optB86b-vdW, a nonlocal van der Waals functional, with spin. DFT starts from a learned potential's guess (PET-MAD or PET-OMat) where that lies near the starting structure, and from the starting structure too where the guess goes far. A few collinear magnetic orders are tried wherever a moment survives, and the relaxation keeps the starting symmetry unless such an order lowers it. All this is at 0 K, for perfectly ordered crystals, without zero-point energy, spin–orbit coupling or a Hubbard U. VASP gives the energies, forces and stresses, and our own optimiser moves the atoms and the cell, with the stress corrected for the finite cutoff."}, "structure": {"cell": {"a": 5.659, "c": 11.824}, "sites": [["Rb", "2b", "1/3", "2/3", 0], ["Sc", "2b", "1/3", "2/3", 0.3144], ["Se", "2a", 0, 0, 0.3496], ["Se", "2b", "1/3", "2/3", 0.6511], ["O", "6c", 0.1568, 0.8432, 0.418], ["O", "6c", 0.4915, 0.5085, 0.7142]], "relaxed_in": "optB86b-vdW", "starting_structure": "a measured one from the Crystallography Open Database", "before_relaxation": {"space_group": "P6_3mc", "cell": {"a": 5.593, "c": 12.233}, "sites": [["Rb", "2b", "1/3", "2/3", 0], ["Sc", "2b", "1/3", "2/3", 0.31], ["Se", "2a", 0, 0, 0.346], ["Se", "2b", "1/3", "2/3", 0.6551], ["O", "6c", 0.1559, 0.8441, 0.4097], ["O", "6c", 0.4894, 0.5106, 0.7129]]}}, "values": {"volume_Å3_per_atom": 16.39, "density_g_per_cm3": 3.89, "formation_energy_eV_per_atom": -1.864, "band_gap_eV": 4.14, "least_direct_gap_eV": 4.14, "magnetic_order": "none"}, "measured": ["Measured at 298 K: a = 5.593 Å and c = 12.233 Å (Song and Ok, Inorganic Chemistry, 2015; COD 4342920). The relaxed volume is 1.1% smaller. In the measured cell, the relaxed fractional coordinates put every atom within 0.09 Å of its measured place. One Se atom's 3 nearest O in the measured crystal lie at a mean of 1.67 Å, and in the relaxed one the same atoms lie at a mean of 1.72 Å. Either the calculation or the measurement may be at fault, since published coordinates are often much less sure than the cell."], "notes_on_the_results": {"notes": ["Relaxed RbSc(SeO₃)₂: space group P6_3mc, 20 atoms in the primitive cell, 16.39 Å³ per atom, 3.89 g/cm³", "Neighbours: Rb has 9 O (6 at 2.99 and 3 at 3.06 Å) [3 more O at 3.72 Å]. Sc has 6 O (3 at 2.09 and 3 at 2.12 Å) [ScO₆ octahedron]. Se1 has 3 O at 1.74 Å [SeO₃ trigonal pyramid]. Se2 has 3 O at 1.72 Å [SeO₃ trigonal pyramid]. O1 has 1 Se at 1.74 Å, 1 Sc at 2.12 Å (Se–O–Sc 117°) and 2 Rb at 2.99 Å. O2 has 1 Se at 1.72 Å, 1 Sc at 2.09 Å (Se–O–Sc 171°) and 1 Rb at 3.06 Å. The shortest Rb–Sc distance is 3.72 Å.", "Formation energy: −1.864 eV per atom, from bcc Rb (space group Im-3m), hcp Sc (space group P6_3/mmc), trigonal Se (space group P3_121) and O₂ molecules.", "Magnetism: no moments survive from a start with parallel spins.", "Band gap (optB86b-vdW): 4.14 eV, direct, at Γ. The valence bands are as high at a point near k = (0.08, 0.04, 0), to within 0.01 eV. The conduction bands are as low at A, to within 0.01 eV. Here k is in the reciprocal axes of the conventional cell."]}, "run_times": {"this_calculation": ["VASP, optB86b-vdW single point, 2 runs (20 atoms): 1.7 min (32 k-points, spin-polarised, light settings) and 1.8 min (81 k-points) on 32 vCPUs (AMD EPYC).", "The learned potential PET-OMat, finite-difference Hessian to precondition DFT's relaxation (20 atoms): 10 s on 4 vCPUs (AMD EPYC).", "VASP, optB86b-vdW relaxation (20 atoms, 32 k-points, 5 steps): 4.3 min on 32 vCPUs (Intel Xeon).", "VASP, optB86b-vdW single point with band energies (20 atoms, 32 k-points, bands at 61 k-points): 3.7 min on 32 vCPUs (AMD EPYC).", "Together these used 6.2 vCPU-hours."]}}